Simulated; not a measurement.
{"formula": "Ti2Pd9Sb", "space_group": "P4/mmm", "property": "Bader charges", "method": {"name": "r²SCAN, with Bader's analysis of the density", "program": "our DFT code", "known_error": "In our tests on over 100 crystals, our DFT code's and VASP's mean charges of an element differed by 0.01 e in the median, and by about 0.3 e at most, in perchlorates, where our DFT code's match a calculation with all the electrons."}, "notes": ["Sites are numbered by element in the order of the structure's list, and are given only where an element's atoms differ by 0.05 e or more.", "A Bader charge is not an oxidation state: in a salt it's usually smaller, and in an alloy it also counts how the atoms share the space.", "Our own script averages the atoms' charges, and gives any maximum of the density on a bond between two like atoms of a non-metal or metalloid to those atoms.", "Electrons between the atoms, as in an electride, count as an atom's unless the density has a maximum there.", "The values leave out spin–orbit coupling."], "structure": {"cell": {"a": 3.933, "c": 11.836}, "sites": [["Ti", "2g", 0, 0, 0.3368], ["Pd", "1c", 0.5, 0.5, 0], ["Pd", "2e", 0, 0.5, 0.5], ["Pd", "2h", 0.5, 0.5, 0.3379], ["Pd", "4i", 0, 0.5, 0.1776], ["Sb", "1a", 0, 0, 0]], "relaxed_in": "r²SCAN", "starting_structure": "a calculated one from the Alexandria database"}, "values": {"mean_charges_e": {"Ti": 1.59, "Pd": -0.41, "Sb": 0.53}, "charges_of_unlike_sites_e": {"Pd1": -0.26, "Pd2": -0.53, "Pd3": -0.47, "Pd4": -0.36}, "mean_basin_volumes_Å3": {"Ti": 9.6, "Pd": 16.3, "Sb": 17.6}}, "ground_state": {"method": "r²SCAN", "program": "our DFT code", "energy_above_hull_meV_per_atom": 22, "magnetic_order": "none"}, "run_times": {"this_property": ["Our DFT code, r²SCAN single point with Bader charges (12 atoms, 486 k-points): 46 s on 4 vCPUs (AMD EPYC)."]}}